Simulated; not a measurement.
{"formula": "SrCu3Si", "space_group": "P4/nmm", "property": "relaxed structure and formation energy", "method": {"name": "r²SCAN", "program": "dft", "known_error": "On alloys and other crystals with few anions or none in our tests, it missed measured formation enthalpies by 0.05 eV per atom and volumes by 1.5% on average. Its competing phases and elements may have used any of our builds. Put on one zero, their energies agreed within 0.13 meV per atom in nine of ten, but about one magnetic run in fifty ended in another state."}, "notes": ["A learned potential took the relaxation's first steps, and DFT finished it. No distortion of lower symmetry was looked for, except any that an order of spins or orbitals brings, so the crystal may be unstable against one.", "The hull is built from a list of measured and predicted phases of these elements, in the same method. Most of those were relaxed by a learned potential and then loosely by DFT, which in a few left the potential's cell as it was.", "In our tests the cohesive energies of 22 transition metals missed by 0.4 eV per atom on average, and a compound carries its elements' errors in proportion.", "The states at the Fermi level are averaged over about 0.1 eV.", "A label such as Cu1 counts that element's sites, in the structure's order.", "The formation energy is relative to fcc Sr (ferromagnetic in r²SCAN, unlike the real metal; the moments lower that metal by about 8 meV per Sr atom), fcc Cu and diamond Si."], "structure": {"origin_choice": 2, "cell": {"a": 5.948, "c": 4.95}, "sites": [["Sr", "2a", 0.75, 0.25, 0], ["Cu", "2c", 0.25, 0.25, 0.2185], ["Cu", "4e", 0, 0, 0.5], ["Si", "2c", 0.25, 0.25, 0.7263]], "relaxed_in": "r²SCAN", "before_relaxation": {"source": "a calculated one, made by putting other elements into a structure from the Materials Project or the Crystallography Open Database and relaxing it with the learned potential PET-OMat", "space_group": "P4/nmm", "origin_choice": 2, "cell": {"a": 5.996, "c": 4.944}, "sites": [["Sr", "2a", 0.75, 0.25, 0], ["Cu", "2c", 0.25, 0.25, 0.2161], ["Cu", "4e", 0, 0, 0.5], ["Si", "2c", 0.25, 0.25, 0.7275]]}}, "values": {"formation_energy_eV_per_atom": -0.201, "energy_above_hull_meV_per_atom": 57, "cohesive_energy_eV_per_atom": 3.83, "band_gap_eV": 0.0, "states_at_fermi_level_per_eV_per_atom": 0.49, "unenhanced_sommerfeld_coefficient_mJ_per_K2_per_mol_of_atoms": 1.16, "density_g_per_cm3": 5.81, "volume_Å3_per_atom": 17.52, "magnetic_order": "none", "dimensions_of_bonding": 3, "is_polar": false, "nearest_neighbours_Å": {"Cu–Si": 2.38, "Sr–Cu": 3.16}, "neighbours": {"Sr": "12 Cu (4 at 3.16 and 8 at 3.25 Å) and 4 Si at 3.27 Å", "Cu1": "2 Si at 2.44 and 2.51 Å, 4 Cu at 2.52 Å and 4 Sr at 3.16 Å", "Cu2": "2 Si at 2.38 Å, 6 Cu (2 at 2.52 and 4 at 2.97 Å) and 4 Sr at 3.25 Å", "Si": "6 Cu (4 at 2.38, 1 at 2.44 and 1 at 2.51 Å) and 4 Sr at 3.27 Å"}, "lowest_mixture_of_other_formulas": [{"formula": "Sr2Cu3Si2", "space_group": "R-3m", "share_of_atoms": 0.7, "formation_energy_eV_per_atom": -0.369, "structure_is_from": "our own calculations"}, {"formula": "Cu", "share_of_atoms": 0.3}], "energy_above_that_mixture_meV_per_atom": 57}, "notes_on_the_results": {"notes": ["Another structure of this formula, one from Alexandria in space group Imma, lies 7 meV per atom above the crystal.", "No lower state came from starting with parallel spins."]}, "run_times": {"relaxation_and_ground_state": ["The learned potential PET-MAD, first guess at the structure, which DFT may not use (10 atoms): 10 s on 4 vCPUs (AMD EPYC).", "r²SCAN single point, 5 runs (10 atoms): from 7 s (180 k-points, light settings) to 18 s (490 k-points) on 4 vCPUs (Intel Xeon), summing to 60 s.", "r²SCAN relaxation, 2 runs (10 atoms): 12 s (216 k-points, 6 steps) and 17 s (490 k-points, 5 steps) on 4 vCPUs (Intel Xeon 6975P-C).", "r²SCAN single point with band energies (10 atoms, 250 k-points, bands at 138 k-points): 17 s on 4 vCPUs (Intel Xeon 6975P-C).", "Together these used 7.7 vCPU-minutes."]}}